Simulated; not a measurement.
{"material": "amorphous B₂O₃", "nominal_atomic_percent": {"B": 40.0, "O": 60.0}, "how_its_cells_were_made": "The learned potential PET-MAD-S 1.6 cooled 6 melts of about 100 atoms (starting temperature 2800 to 3700 K) at 76 to 100 K/ps, with its pressure corrected to DFT's, to 45% of their starting temperature, and then to 300 K in a few ps. VASP, in r²SCAN+rVV10 without spin, then relaxed each glass's atoms and volume at 0 K. Springs kept the hot anions from pairing. So fast a quench leaves more disorder than a real glass has, and the composition may really crystallise or unmix.", "caution": "Some of these results are doubtful; see the notes after them.", "cell": "Number 2 of 6. One cell's values scatter about the glass's.", "atoms_in_the_cell": {"B": 40, "O": 60}, "structure": {"method": "A learned potential's quench, last relaxed in r²SCAN+rVV10 by our DFT code.", "cubic_cell_side_angstrom": 10.577, "positions_angstrom": {"B": [[0.53, 3.58, 10.54], [4.2, 1.63, 2.38], [1.12, 5.12, 2.95], [0.96, 6.02, 0.6], [4.57, 8.03, 6.31], [4.84, 6.16, 7.88], [3.1, 2.1, 8.31], [2.46, 4.27, 7.39], [2.01, 2.96, 1.96], [10.21, 1.5, 9.77], [5.33, 4.49, 9.5], [6.3, 4.4, 7.37], [5.15, 1.0, 8.59], [0.63, 5.78, 7.19], [9.3, 0.13, 3.38], [5.39, 6.86, 4.31], [0.16, 4.52, 5.09], [7.79, 9.04, 6.83], [3.3, 3.16, 5.21], [8.39, 5.03, 1.93], [2.42, 1.04, 6.09], [0.97, 9.92, 9.24], [7.55, 1.31, 4.47], [8.34, 7.3, 8.55], [8.61, 10.4, 10.57], [4.38, 7.79, 1.21], [5.09, 3.69, 1.46], [2.47, 9.25, 6.05], [8.66, 7.44, 5.02], [4.62, 9.95, 1.99], [6.16, 10.5, 0.02], [4.46, 4.73, 3.66], [6.22, 0.61, 6.38], [2.15, 8.09, 10.5], [9.66, 2.33, 4.23], [0.77, 8.16, 7.39], [9.37, 8.29, 2.69], [9.15, 8.06, 0.19], [8.0, 5.58, 6.62], [6.32, 6.5, 2.01]], "O": [[4.37, 5.94, 4.29], [0.49, 9.26, 8.14], [6.13, 0.42, 9.33], [10.14, 1.19, 3.6], [1.82, 5.43, 7.74], [8.32, 2.44, 4.48], [6.1, 3.8, 8.58], [4.42, 7.41, 7.53], [1.1, 7.21, 10.5], [3.37, 7.65, 0.34], [4.84, 4.72, 2.34], [8.06, 6.15, 7.87], [10.37, 2.87, 9.64], [9.47, 9.36, 10.44], [1.12, 6.05, 1.95], [6.42, 1.3, 5.23], [4.23, 3.55, 4.3], [4.46, 0.38, 2.88], [2.88, 3.45, 8.4], [0.59, 4.94, 10.43], [7.98, 0.19, 3.79], [7.37, 10.16, 0.55], [9.75, 9.6, 2.74], [2.91, 1.99, 2.2], [3.82, 9.14, 6.02], [5.02, 10.23, 0.69], [7.99, 8.53, 8.08], [5.2, 3.94, 0.15], [1.96, 9.36, 10.03], [5.52, 7.03, 1.05], [6.34, 6.88, 3.32], [1.25, 2.83, 0.85], [8.75, 7.15, 9.85], [5.27, 1.12, 7.23], [4.02, 1.53, 9.15], [0.62, 5.44, 4.19], [9.19, 7.64, 1.49], [5.52, 7.68, 5.38], [9.38, 4.34, 2.18], [4.29, 8.66, 2.28], [0.63, 0.65, 9.45], [7.43, 4.32, 6.62], [2.95, 1.85, 5.15], [5.37, 5.33, 6.92], [0.07, 6.99, 7.53], [1.88, 10.42, 5.71], [8.98, 1.09, 10.23], [1.88, 3.98, 2.86], [8.46, 8.59, 5.73], [7.3, 5.61, 1.55], [6.93, 10.09, 6.74], [4.77, 5.71, 9.17], [1.71, 8.16, 6.4], [10.54, 4.89, 6.4], [5.23, 2.41, 1.92], [10.54, 3.22, 4.73], [9.18, 7.5, 3.77], [2.73, 4.05, 6.08], [8.33, 6.18, 5.45], [2.42, 1.32, 7.42]]}}, "density": {"method": "The volume that VASP's r²SCAN+rVV10 gave after the learned potential's quench.", "known_error": "It was 4% from the measured density (root mean square) in 45 oxide glasses and dense films.", "g_per_cm3": 1.95}, "thermal_conductivity": {"method": "Calculated by the harmonic theory of Allen and Feldman, in r²SCAN+rVV10 without spin, by our plane-wave PAW DFT code. That relaxed the cell's atoms again at its volume, to 0.003 eV/Å, and found its force constants by perturbation theory, at 500 eV and Γ. They were interpolated to 4×4×4 wavevectors, with the long-ranged forces of the Born charges. A mode's diffusivity sums its couplings to the others by the heat flux, and we gave that sum's delta function a Gaussian's standard deviation of 2.1 meV, which is four spacings of the lower half of the modes. The modes have Bose–Einstein statistics, and the structure is frozen at every temperature. Anharmonicity, the long free paths of sound waves, any electrons' heat and a film's interfaces are left out.", "known_error": "It usually reads low, and it failed its check on films. For about 55 bulk oxide glasses at room temperature, it gave a median 0.8 of the measured value, and 0.65 to 1.1 for eight in ten. About a quarter of those were measured as diffusivities, which we multiplied by our own heat capacities. For 19 oxide and nitride films the median was 0.8 too, but that range was 0.5 to 1.6, and it predicted the changes between one laboratory's films no better than assuming none. In–Zn and In–Ga–Zn oxides read 0.45 to 0.75, and no oxide of Hf or Zr could be checked. Other temperatures are nearly unchecked, and the cold values can be much lower still, as Si₃N₄'s was at 100 K.", "at_300_k_w_per_m_k": 0.649, "along_x_y_and_z_at_300_k_w_per_m_k": [0.424, 0.764, 0.758], "by_temperature_w_per_m_k": {"100 K": 0.294, "150 K": 0.397, "200 K": 0.489, "250 K": 0.573, "300 K": 0.649, "400 K": 0.781, "500 K": 0.886, "600 K": 0.966}}, "dielectric_response": {"method": "Perturbation theory in r²SCAN+rVV10 by our DFT code, on a shifted 2×2×2 mesh, with the ions' part from the harmonic modes at Γ. One soft mode can dominate that part in a cell.", "known_error": "These weren't themselves checked against measurements. In 356 oxide cells both constants were a median 2% above those of a method in VASP, whose static constant erred by about 25% against measured oxides. That one was 1.6 to 1.8 times too high for five of nine films with much La or Zr, and only 0.4 to 0.6 of the four highest measured constants, those of Nb₂O₅, SrTa₂O₆, LaLuO₃ and a bismuth borate.", "electronic_dielectric_constant": 2.25, "static_dielectric_constant": 3.59, "mean_born_charges_e": {"B": 2.28, "O": -1.52}}, "notes_on_the_results": {"caution": ["In this cell, as last relaxed in r²SCAN+rVV10 by our DFT code, boron has only two neighbours within 2 Å at 1 of 40 sites. The learned potential's fast quench often leaves such atoms, which a real glass needn't have. In r²SCAN+rVV10, cells with them typically have a harmonic mode at 1,800 to 2,100 cm⁻¹, which cells without them lack."]}, "run_times": ["r²SCAN+rVV10 relaxation, perturbation theory with a field and Allen–Feldman sums in our DFT code (100 atoms): 361 s on 16 vCPUs (AMD EPYC)."]}